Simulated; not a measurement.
{"formula": "CsErTa6Cl18", "space_group": "P-31c", "property": "Bader charges", "method": {"name": "r²SCAN+rVV10, with Bader's analysis of the density", "program": "our DFT code", "known_error": "In our tests on ten compounds of lanthanides with 4f in the core, our DFT code's charge on the lanthanide was 0.03 to 0.08 e higher than VASP's, and no other element's differed by more."}, "notes": ["Sites are numbered by element in the order of the structure's list, and are given only where an element's atoms differ by 0.05 e or more.", "A Bader charge is not an oxidation state: in a salt it's usually smaller, and in an alloy it also counts how the atoms share the space.", "Our own script averages the atoms' charges, and gives any maximum of the density on a bond between two like atoms of a non-metal or metalloid to those atoms.", "The values leave out spin–orbit coupling.", "The remaining notes are on the crystal's structure and ground state.", "Er is calculated as trivalent, with its 4f electrons held in the core, so their moment and levels are left out. Its PAW file is pslibrary's, regenerated with an added f projector that was set by agreement with VASP.", "The gap of a halide in r²SCAN+rVV10 is typically 25 to 35% too narrow, by our tests.", "With spin–orbit coupling a gap in r²SCAN+rVV10 is usually too narrow, so it needn't be nearer the real one than the gap without.", "The ground state's values with spin–orbit coupling are our DFT code's without it, plus the changes that VASP finds in r²SCAN, since our DFT code can't add it with our PAW files that hold 4f electrons in the core."], "caution": "The crystal's structure or ground state is in some doubt; see the notes after the results.", "structure": {"cell": {"a": 9.167, "c": 17.123}, "sites": [["Cs", "2c", "1/3", "2/3", 0.25], ["Er", "2d", "2/3", "1/3", 0.25], ["Ta", "12i", 0.0395, 0.1967, 0.568], ["Cl", "12i", 0.0463, 0.237, 0.3376], ["Cl", "12i", 0.0853, 0.4504, 0.6614], ["Cl", "12i", 0.1438, 0.4241, 0.0012]], "relaxed_in": "r²SCAN+rVV10", "starting_structure": "a calculated one from the Materials Project"}, "values": {"mean_charges_e": {"Cs": 0.91, "Er": 2.15, "Ta": 1.43, "Cl": -0.65}, "charges_of_unlike_sites_e": {"Cl1": -0.62, "Cl2": -0.72, "Cl3": -0.6}, "mean_basin_volumes_Å3": {"Cs": 39.9, "Er": 14.5, "Ta": 13.7, "Cl": 26.8}}, "ground_state": {"method": "r²SCAN+rVV10", "program": "our DFT code", "energy_above_hull_meV_per_atom": 0, "magnetic_order_without_4f_moments": "none"}, "notes_on_the_results": {"notes": ["The remaining notes are on the crystal's structure and ground state.", "The ground state's band edges weren't searched for again with spin–orbit coupling, so its gap with that may be too wide."]}, "run_times": {"this_property": ["Our DFT code, r²SCAN+rVV10 single point with Bader charges (52 atoms, 48 k-points): 68 s on 16 vCPUs (AMD EPYC)."]}}